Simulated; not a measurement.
{"formula": "Ba2ReO5", "space_group": "Pnma", "property": "magnetic ordering temperature, exchange couplings and magnons", "method": {"name": "r²SCAN linear response, with a classical Monte Carlo", "program": "The DFT code and UppASD 6.0.2", "known_error": "On insulators it came within a fifth of the measured ordering temperature for 10 of 16 in our first test, but within a quarter for only 3 of 11 in a second, where it gave 0.5 to 5 times the measured one."}, "notes": ["These values belong to the calculated collinear order, which may well not be the real one, and another order would have others.", "The spins are turned slightly, with all the electrons free to relax, and the energy is mapped on E = −Σ J e·e over pairs of unit vectors, so a positive J favours parallel spins.", "The response is on a k-mesh of 64 points, with 332 empty bands and a smearing of 0.05 eV.", "Moments on 4d and 5d elements, here Re, often shrink when they're turned far, which this model leaves out. Of the insulators on which we first tested this response against measurement, only one had such spins.", "The Curie–Weiss temperature is much rougher than an ordering temperature, and can have the wrong sign where couplings compete.", "A coupling's neighbours are the number of such pairs that an atom of its first site has, on average.", "With the same couplings, quantum spins S would have mean-field and Curie–Weiss temperatures (S + 1)/S times as large as these classical ones.", "The values leave out spin–orbit coupling.", "The remaining notes are on the crystal's structure and ground state.", "The magnetic orders were compared without spin–orbit coupling, which is strong on Re, and can change which is lowest.", "r²SCAN can choose the wrong magnetic order, or give one to a crystal that really has none."], "caution": "Some of these results are doubtful; see the notes after them.", "values": {"neel_temperature_K": 38, "mean_field_temperature_K": 226, "curie_weiss_temperature_K": -218, "model_keeps_the_order": true, "magnon_bandwidth_meV": 169, "fastest_magnon_speed_km_per_s": 72, "slowest_magnon_speed_km_per_s": 12, "mean_spins_with_what_they_induce_μB": {"Re": 0.7}, "chief_couplings": [{"pair": "Re–Re", "distance_Å": 4.14, "neighbours": 2, "spins": "opposed", "J_meV": -28.9}, {"pair": "Re–Re", "distance_Å": 5.6, "neighbours": 2, "spins": "parallel", "J_meV": 0.5}, {"pair": "Re–Re", "distance_Å": 6.52, "neighbours": 4, "spins": "opposed", "J_meV": 0.24}]}, "structure": {"cell": {"a": 7.31, "b": 5.817, "c": 11.452}, "sites": [["Ba", "4c", 0.0315, 0.25, 0.2106], ["Ba", "4c", 0.3313, 0.25, 0.9224], ["Re", "4c", 0.3261, 0.25, 0.5646], ["O", "4a", 0, 0, 0], ["O", "4c", 0.226, 0.25, 0.4123], ["O", "4c", 0.4765, 0.25, 0.69], ["O", "8d", 0.1702, 0.0139, 0.6167]], "relaxed_in": "r²SCAN", "starting_structure": "a measured one from the Crystallography Open Database"}, "ground_state": {"method": "r²SCAN", "program": "dft", "energy_above_hull_meV_per_atom": 0, "magnetic_order": "antiferromagnetic"}, "notes_on_the_results": {"notes": ["In this calculation it is an insulator, with a gap of 0.13 eV. That is judged on a k-mesh, between whose points so narrow a gap may close.", "All of one atom's couplings add up to: Re +58.5 meV. In such a sum each counts as positive where it favours this order. The model fades them out between 7 and 14 Å, and each sum is of the faded ones, though the chief couplings are given whole. In the model, parallel spins lie 57 meV per spin above this order, with the structure held.", "In the model this order is stable against every small turn, so no spiral, canting or other order lies lower.", "In one direction its order has next to no stiffness, since its layers or chains are hardly coupled or since couplings cancel, and a lone layer or chain of such spins never quite orders. So the Monte Carlo's figure is only an estimate: the temperature at which the order spreads across the finite sample that was simulated, or across one of its layers. Whether and where the real crystal orders would depend on its anisotropy and on quantum fluctuations, which are left out.", "The magnons are from linear spin-wave theory without anisotropy. The highest magnons lie above this calculation's gap of about 0.13 eV, though the theory assumes that they lie far below the electrons' own excitations. So their bandwidth may be far too high.", "The remaining notes are on the crystal's structure and ground state.", "Against the structure on which the magnetic orders were first compared, the lowest one's relaxation strains the crystal by up to 2.0% and shifts atoms by up to 0.07 Å.", "Without a U, the gap in r²SCAN of a compound with moments on an open d shell can be several times too narrow."]}, "run_times": {"this_property": ["r²SCAN single point (32 atoms, 36 k-points, spin-polarised, light settings): 18 s on 16 vCPUs (AMD EPYC).", "r²SCAN single point with exchange couplings (32 atoms, 64 k-points, spin-polarised): 15 min on 16 vCPUs (AMD EPYC).", "UppASD, classical Heisenberg Monte Carlo temperature scan with the model's ground state and spin waves (4 spins and 188 couplings per cell, supercells of some thousands of spins): 38 s on 16 vCPUs (AMD EPYC).", "Together these used 4.2 vCPU-hours."]}}